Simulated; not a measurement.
{"formula": "Ba6Zn2N", "space_group": "P2_1/c", "property": "magnetic ground state among collinear orders", "method": {"name": "r²SCAN", "program": "dft", "known_error": "On metals with no moment on V to Ni or in an f shell in our tests, it told rightly whether a magnet has a net moment or is an antiferromagnet in 4 of 7, gave moments to 7 of 18 that have no magnetic order, and made weak magnets' moments several times too large. Its competing phases and elements may have used any of our builds. Put on one zero, their energies agreed within 0.13 meV per atom in nine of ten, but about one magnetic run in fifty ended in another state."}, "notes": ["The moments are spins alone, and a site's is that within a sphere whose radius is about 0.4 of its atom's shortest bond.", "A label such as Ba1 counts that element's sites, in the structure's order.", "r²SCAN can give a metal moments that are too large, or that the real one lacks, and can choose the wrong order."], "caution": "Some of these results are doubtful; see the notes after them.", "structure": {"cell": {"a": 7.861, "b": 8.459, "c": 13.383, "beta": 125.05}, "sites": [["Ba", "4e", 0.1334, 0.0206, 0.236], ["Ba", "4e", 0.2263, 0.7236, 0.049], ["Ba", "4e", 0.3345, 0.183, 0.0507], ["Zn", "4e", 0.2765, 0.0768, 0.7493], ["N", "2a", 0, 0, 0]], "relaxed_in": "r²SCAN", "starting_structure": "a calculated one from the Alexandria database"}, "values": {"magnetic_order": "ferrimagnetic", "kind_of_order_is_decided_in_this_method": true, "net_moment_μB_per_formula_unit": 0.95, "magnetisation_T": 0.03, "site_moments_μB": {"Ba1": [0.05, -0.01], "Ba3": [0.04, 0.0], "Zn": [0.27, -0.27], "N": 0.03}, "spin_polarisation_at_fermi_level_percent": -9, "list_of_orders": [{"order": "the ground state's order (spins opposed in none of the Zn–Zn pairs at 5.37 Å, all at 5.77 Å, all at 5.86 Å and all at 7.40 Å)", "energy_meV_per_magnetic_atom": -16.3}, {"order": "spins opposed in none of the Zn–Zn pairs at 5.37 Å, all at 5.77 Å, none at 5.86 Å and none at 7.40 Å", "energy_meV_per_magnetic_atom": -13.8}, {"order": "weak moments", "energy_meV_per_magnetic_atom": -11.5}, {"order": "spins opposed in half of the Zn–Zn pairs at 5.37 Å, none at 5.77 Å, all at 5.86 Å and half at 7.40 Å", "energy_meV_per_magnetic_atom": -4.5}, {"order": "spins opposed in all of the Zn–Zn pairs at 5.37 Å, all at 5.77 Å, none at 5.86 Å and all at 7.40 Å", "energy_meV_per_magnetic_atom": -1.8}, {"order": "parallel spins (no moment on Zn)", "energy_meV_per_magnetic_atom": 0}]}, "ground_state": {"method": "r²SCAN", "program": "dft", "energy_above_hull_meV_per_atom": 25}, "notes_on_the_results": {"notes": ["By their coarse meshes of k-points, the list's energies can be several meV off.", "The polarisation is averaged over about 0.1 eV, and is negative since it favours the minority spin.", "Spins are parallel out to 5.49 Å, and opposed in all of the Zn–Zn pairs at 5.64 Å and in all at 5.65 Å.", "This is the lowest state found from 14 collinear starts. The list's distances and energies, per Zn, are from rougher runs with fewer k-points, on the structure relaxed from parallel spins. With the two compared states relaxed and with the full k-points, this state lies 31 meV per Zn below parallel spins. The list leaves out further states, from +1.9 up.", "In its magnetic order, a distortion shifts atoms by up to 0.02 Å, which is averaged out in the structure that is given."]}}